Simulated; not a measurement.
{"formula": "CdMoTeO6", "space_group": "P-42_1m", "property": "large polarons", "method": {"name": "r²SCAN+rVV10, by Fröhlich's model and Feynman's solution of it, from the band masses, the Born charges and the vibrations at Γ, with the response to a field in r²SCAN", "program": "dft", "known_error": "In our tests on six simple semiconductors and halides, the electrons' coupling lay within 20% of the value that follows from measurements in five (listed by Devreese, arXiv:cond-mat/0004497) and was half of it in CuCl (whose measured phonon we took from memory), and holes, edges of d or f bands and compounds of Pb, Bi or Po weren't tested."}, "notes": ["Spin–orbit coupling is left out. Where an edge is made of the levels of Te, other than s levels, it can change that carrier's mass severalfold, and the other values change with the mass.", "Masses are in electron masses, at the polar phonons' energy from each band edge, and α is the Fröhlich coupling. The model leaves out short-range forces, which can trap a carrier whatever its α.", "Here k is in the reciprocal vectors of the cell that is given.", "The remaining notes are on the crystal's structure and ground state.", "In a wide-gap oxide of Ti, V, Nb, Ta, Mo or W, the gap in r²SCAN+rVV10 is typically 0 to 15% below the measured edge of absorption, by our tests."], "values": {"electron_frohlich_coupling": 4.35, "electron_polaron_binding_meV": 233, "electron_polaron_mass_m_e": 6.4, "hole_frohlich_coupling": null, "hole_polaron_binding_meV": null, "hole_polaron_mass_m_e": null, "mean_longitudinal_polar_phonon_meV": 51}, "structure": {"cell": {"a": 5.261, "c": 8.991}, "sites": [["Cd", "2a", 0, 0, 0], ["Mo", "2c", 0, 0.5, 0.3155], ["Te", "2c", 0, 0.5, 0.7383], ["O", "4e", 0.1821, 0.6821, 0.4321], ["O", "4e", 0.2823, 0.7823, 0.7869], ["O", "4e", 0.306, 0.806, 0.1258]], "relaxed_in": "r²SCAN+rVV10", "starting_structure": "a measured one from the Crystallography Open Database"}, "ground_state": {"method": "r²SCAN+rVV10", "program": "dft", "energy_above_hull_meV_per_atom": 9, "magnetic_order": "none"}, "notes_on_the_results": {"notes": ["ε∞ is 4.52 and ε₀ is 23.1, and 1/ε∞ − 1/ε₀, as a mean over directions, is 0.173. The longitudinal polar modes that screen most lie between 23 and 114 meV. One mean stands for them only roughly.", "Electrons, at a point near k = (0.46, 0, 0.5): the conductivity mass is 1.6, and α uses ⟨√m⟩² = 2.1, over 2 bands. Summed over the polar modes, α is 4.35, and with a mean phonon of 50 meV the length √(ħ/2mω) is 5.9 Å. The polaron is bound by 233 meV, and its mass is 6.4. With the band's anisotropy, the coupling adds to the polaron's mass, to first order, as α = 5.45 would in a round band. The bands' mixing, which is left out, would make the polaron heavier. By direction and band, the masses run from about 0.64 to 16 or more, so one mass stands for them only roughly. So heavy a carrier, with so short a length, may really be a small polaron, which this model doesn't describe.", "Holes, at a point near k = (0.21, 0, 0.5): the conductivity mass is 3.0, and α uses ⟨√m⟩² = 5.2. Summed over the polar modes, α is 6.73, and with a mean phonon of 53 meV the length √(ħ/2mω) is 3.7 Å. The polaron is bound by 406 meV, and its mass is 150. With the band's anisotropy, the coupling adds to the polaron's mass, to first order, as α = 12.11 would in a round band. By direction and band, the masses run from about 1.0 to 39 or more, so one mass stands for them only roughly. The polaron's binding and mass are unsure, since so strongly coupled a carrier may well trap itself and hop, which a large polaron's model doesn't describe. The conductivity mass and the polaron's mass are unsure, since they depend on how the band is interpolated and averaged between the calculated directions. None of these numbers for the holes counts as a value, since in r²SCAN+rVV10 another valley at Γ, or a flat stretch of the band, lies within 0.05 eV of their edge, and the model leaves that out.", "Each band within 0.12 eV of an edge is calculated out to 0.4 Å⁻¹ from it, and interpolated smoothly between the calculated directions. The conductivity mass is from the carriers' mean squared speed in those bands, by Boltzmann's weights. Their kT is set to two fifths of the phonons' energy, so that a parabolic band's current would be carried at that energy.", "For the coupling and the range of masses, a band is taken as a parabola in each direction, which understates α and the polaron's mass where it flattens further out. Where it doesn't reach the phonons' energy, the parabola is fitted where it comes nearest to that, and is rough. In the coupling, a split-off band counts by its Boltzmann factor at 300 K, or is left out if it's over 0.04 eV away and flat in some direction. A polaron's mass is the conductivity mass times the factor that Feynman's whole solution gives for the ellipsoid that best fits its band."]}, "run_times": {"this_property": ["r²SCAN+rVV10 finite-difference Γ-point phonons with their ground state (18 atoms, 36 k-points): 69 s on 16 vCPUs (AMD EPYC).", "r²SCAN DFPT permittivity and Born charges with their ground state (18 atoms, 36 k-points, further k-points of its own for the field's response): 14 s on 16 vCPUs (Intel Xeon).", "r²SCAN+rVV10 single point with band energies, 2 runs (18 atoms, 36 k-points): 14 s (bands at 98 k-points) and 20 s (bands at 197 k-points) on 16 vCPUs (AMD EPYC).", "r²SCAN+rVV10 single point with band energies, 4 runs (18 atoms, 36 k-points): from 7 s (bands at 1 k-point) to 2.1 min (bands at 169 k-points) on 4 vCPUs, summing to 2.5 min.", "Together these used 41 vCPU-minutes."]}}